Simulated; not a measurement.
{"material": "amorphous SiO₂/largely crystalline HfO₂ with an oxide layer of 50% Be and 50% C, at 3.6×10¹⁴ cations/cm²", "family": "thinner and thicker dipole layers between amorphous silica and largely crystalline hafnia", "design": {"dopant": "Be", "codopant": "C", "share": 50, "cations": 4}, "added_cations_1e14_per_cm2": {"Be": 1.81, "C": 1.81}, "method": "Learned potentials made this structure. NEP89 quenched the two films, and PET-MAD relaxed them, and then, with every mass set to 25 u, melted the middle of the stack at 5000 K, held it at 3200 K for 4.5 ps, cooled it to 1400 K in 9 ps and then to 100 K, and relaxed it. r²SCAN at 500 eV (PAW, Γ point, dipole correction) then relaxed it for up to 12 steps, towards 0.12 eV/Å. Atoms tagged 0 stayed where the potentials put them, and those tagged 2 moved as one body. The undoped stacks' and crystalline oxides' values were calculated beforehand in the DFT code, with the same PAW files. A threshold shift is the vacuum step of a blank, which is the same stack with a layer of HfO₂, less this stack's. In trials with C alone, at eight cations a cell, no chain of bonds joined the silica to the hafnia in 12 of 16 cells. The shift of such a cell is that of two separate faces with the oxide between them, and not of a bonded gate stack. About half of the carbon was free CO₂. The blank's layer has as many cations as this one. What HSE06 adds to the blank is taken from a blank with eight. No cell was tested for whether bonds still join the silica to the hafnia.", "check_against_measurements": "At this dose the method failed its check. With La, Al and Y, mean shifts from the blank were 0.165 V off, where predicting no shift gives 0.166, though the three came out in the measured order. From the stack with no layer, which wasn't the check's zero, they were 0.05 V off. The measured values were interpolated or scaled from other doses, and the other elements and quantities are unchecked at this one. No measured shift was compared for Be. No measured shift was compared for C.", "limits": "There is no silicon channel, gate metal or fixed charge, and the layer was put at the interface by hand. The potentials have no explicit long-range electrostatics. PET-MAD's energies favour large dipoles more than r²SCAN's do, so it probably exaggerates differences between layers. The slab's free faces can set its gap. The melt's height is fixed by an assumed volume for each oxide, which the added thickness mostly repeats.", "note": "This is one small glass. Its step scatters from glass to glass by 0.6 to 1.2 V, depending on the layer, so only the mean of many is a prediction. A state's shares are as the DFT code divides it among the atoms, and another division would give other shares.", "zero_of_the_shifts": "The blank only adds HfO₂ to HfO₂, which should shift nothing, yet its vacuum step lies 0.21 ± 0.05 V from that of the stack with no layer, for an unknown cause. So the zero of these shifts is unsure by about that much, and those from the blank were mostly more negative than the measured ones. This layer's mean shift is negative from the blank and positive from the stack with no layer, so the calculation doesn't show which way it moves a threshold.", "threshold_shift_of_all_cells_V": {"mean": -0.078, "standard_error": 0.097, "cells": 120, "mean_from_the_stack_with_no_layer": 0.145}, "r2SCAN": {"vacuum_step_hafnia_less_silica_eV": -2.626, "slab_gap_eV": 3.384, "highest_filled_state_shares": {"O": 0.94, "Si": 0.02, "Hf": 0.02, "C": 0.01, "Be": 0.01}, "lowest_empty_state_shares": {"O": 0.4, "Si": 0.0, "Hf": 0.6, "C": 0.0, "Be": 0.0}, "threshold_shift_V": 0.741, "largest_force_left_eV_per_angstrom": 0.085, "dopants": {"Be": {"effective_coordination_number": 2.92, "oxygen_bond_angstrom": 1.562, "share_of_its_oxygens_on_Si": 0.4, "share_of_its_oxygens_on_Hf": 0.6}, "C": {"effective_coordination_number": 2.92, "oxygen_bond_angstrom": 1.282, "share_of_its_oxygens_on_Si": 0.0, "share_of_its_oxygens_on_Hf": 0.83}}, "Si_O_Si_bridges": 44, "oxygens_on_one_Si": 8, "O_O_bonds": 0}, "structure_from_the_learned_potentials": {"cell_angstrom": [10.5, 10.5, 29.0], "elements": "O O Si O Si Si Si O O O O Si O O O O O O O Si O Si O Si O Si Si O O Si O Si O O O O O Si O O Si O Si Si O O Si O O O O Si Si O O O Si O Si O O O O O O O O Si O Si Si O Hf O O Hf O Hf O O Hf O Hf O O O O O Hf Hf O O Hf O O O O Hf O O Hf O O O O O O O Hf Hf O O O O Hf O Hf O Hf Hf O O Hf Hf Hf O O Hf O O Hf O Hf O O O O Hf O Hf O O O O O O C Be C Be O O O O", "tags": "0111000110110110100101010110110110111100010001011111101100011000100111012211111112222121122112112121121111221221212222211222112122222111221121211111111111", "positions_angstrom": [[1.367, 3.552, 9.485], [1.397, 4.966, 11.593], [6.823, 4.964, 9.993], [4.47, 4.547, 12.687], [2.68, 0.043, 7.69], [1.785, 3.06, 7.989], [7.221, 2.867, 6.374], [4.805, 9.738, 13.278], [8.792, 9.043, 11.408], [1.906, 1.447, 7.922], [6.614, 0.201, 11.804], [4.207, 8.339, 12.779], [5.672, 4.278, 9.077], [0.771, 2.278, 15.517], [5.195, 7.097, 13.125], [3.459, 10.0, 9.036], [2.855, 3.3, 14.29], [0.466, 3.497, 7.064], [2.461, 7.602, 9.016], [1.833, 3.496, 15.573], [6.526, 1.433, 5.973], [1.307, 8.146, 13.624], [8.234, 2.994, 7.726], [7.86, 10.277, 10.875], [9.153, 5.465, 6.996], [5.627, 5.653, 12.55], [9.559, 1.726, 12.219], [6.089, 9.77, 7.207], [8.879, 1.032, 10.905], [5.732, 0.546, 13.132], [8.081, 5.749, 9.314], [10.338, 8.64, 11.14], [0.236, 2.628, 11.623], [5.876, 3.805, 6.587], [0.593, 8.746, 14.967], [10.334, 7.016, 11.024], [6.009, 5.955, 10.991], [1.492, 3.442, 11.084], [10.291, 7.312, 8.309], [7.688, 7.738, 7.784], [4.943, 3.433, 7.897], [2.727, 3.371, 16.937], [8.811, 6.591, 8.117], [9.366, 3.856, 6.844], [3.839, 0.305, 6.542], [3.833, 8.381, 11.186], [5.399, 0.698, 6.939], [2.856, 2.794, 11.645], [9.416, 5.063, 12.553], [6.948, 5.006, 13.276], [2.899, 8.116, 13.699], [0.213, 5.897, 12.124], [8.081, 4.154, 12.475], [5.242, 8.067, 8.997], [7.544, 3.886, 10.96], [10.15, 0.703, 13.293], [3.756, 8.474, 9.568], [8.5, 3.417, 5.454], [6.584, 8.789, 8.374], [4.862, 1.91, 13.017], [0.785, 6.642, 13.425], [1.533, 9.385, 7.393], [3.312, 3.668, 7.687], [7.314, 9.8, 9.423], [9.545, 8.212, 17.233], [0.505, 9.265, 9.786], [5.182, 1.82, 8.129], [7.435, 10.456, 15.627], [8.475, 2.68, 12.986], [3.764, 3.113, 12.97], [1.046, 8.33, 8.572], [0.843, 9.024, 12.346], [8.415, 9.568, 22.011], [4.917, 0.503, 23.539], [1.709, 10.303, 16.957], [0.28, 0.471, 15.129], [1.644, 9.126, 19.813], [2.786, 7.16, 19.616], [8.189, 9.205, 19.897], [7.368, 8.856, 15.33], [9.778, 1.803, 19.537], [10.162, 5.436, 21.73], [1.411, 4.316, 22.015], [3.165, 0.18, 21.727], [3.163, 5.427, 21.721], [6.663, 0.245, 17.036], [10.165, 0.185, 21.719], [2.532, 0.262, 14.955], [10.142, 5.115, 19.057], [6.665, 6.903, 23.112], [1.413, 0.502, 23.54], [6.692, 0.716, 14.416], [6.973, 7.09, 19.8], [1.41, 2.944, 23.49], [3.486, 8.167, 18.061], [7.738, 1.56, 19.316], [4.91, 2.945, 23.494], [6.781, 3.481, 19.102], [3.163, 2.901, 21.533], [6.635, 8.109, 18.084], [4.917, 6.634, 17.754], [8.412, 5.755, 23.546], [8.917, 6.734, 19.581], [9.375, 6.662, 15.293], [0.863, 6.803, 18.956], [10.169, 0.069, 18.851], [10.164, 8.158, 21.533], [6.664, 8.156, 21.529], [2.924, 3.458, 18.878], [10.165, 6.906, 23.118], [4.914, 5.754, 23.535], [3.389, 5.54, 18.432], [10.165, 2.909, 21.532], [10.316, 3.177, 18.346], [3.165, 6.9, 23.108], [3.164, 8.153, 21.524], [10.166, 1.652, 23.113], [6.666, 0.184, 21.722], [6.665, 1.65, 23.117], [3.022, 10.291, 18.71], [8.49, 4.136, 19.979], [8.415, 0.502, 23.539], [1.414, 9.567, 22.011], [3.164, 1.65, 23.118], [6.75, 10.274, 18.881], [1.424, 4.406, 19.94], [8.414, 8.197, 23.485], [10.115, 8.533, 19.124], [4.913, 8.195, 23.482], [8.416, 2.944, 23.487], [4.914, 4.312, 22.014], [6.665, 5.431, 21.723], [8.414, 4.319, 22.017], [4.862, 3.421, 19.552], [2.378, 1.551, 19.193], [4.917, 10.135, 19.666], [1.416, 8.196, 23.484], [4.916, 9.566, 22.011], [4.905, 7.057, 19.887], [7.726, 7.26, 16.323], [1.416, 5.754, 23.541], [3.856, 0.196, 16.803], [6.659, 2.905, 21.536], [8.858, 4.081, 15.51], [0.965, 4.854, 15.555], [8.966, 0.38, 15.853], [2.742, 0.088, 16.171], [10.03, 5.235, 15.3], [8.386, 4.183, 16.658], [10.199, 7.854, 15.853], [8.808, 5.212, 17.4], [7.502, 3.396, 17.147], [6.433, 5.451, 18.701], [5.994, 6.341, 16.136]]}, "structure_after_r2SCAN": {"cell_angstrom": [10.5, 10.5, 29.0], "elements": "O O Si O Si Si Si O O O O Si O O O O O O O Si O Si O Si O Si Si O O Si O Si O O O O O Si O O Si O Si Si O O Si O O O O Si Si O O O Si O Si O O O O O O O O Si O Si Si O Hf O O Hf O Hf O O Hf O Hf O O O O O Hf Hf O O Hf O O O O Hf O O Hf O O O O O O O Hf Hf O O O O Hf O Hf O Hf Hf O O Hf Hf Hf O O Hf O O Hf O Hf O O O O Hf O Hf O O O O O O C Be C Be O O O O", "tags": "0111000110110110100101010110110110111100010001011111101100011000100111012211111112222121122112112121121111221221212222211222112122222111221121211111111111", "positions_angstrom": [[1.367, 3.552, 9.485], [1.37, 4.962, 11.592], [6.821, 4.97, 9.987], [4.448, 4.558, 12.694], [2.68, 0.043, 7.69], [1.785, 3.06, 7.989], [7.221, 2.867, 6.374], [4.766, 9.748, 13.271], [8.793, 9.066, 11.413], [1.906, 1.447, 7.922], [6.597, 0.196, 11.801], [4.18, 8.344, 12.774], [5.672, 4.278, 9.077], [0.724, 2.234, 15.46], [5.18, 7.108, 13.107], [3.459, 10.0, 9.036], [2.851, 3.287, 14.296], [0.466, 3.497, 7.064], [2.461, 7.602, 9.016], [1.797, 3.438, 15.554], [6.526, 1.433, 5.973], [1.286, 8.128, 13.626], [8.234, 2.994, 7.726], [7.847, 10.285, 10.869], [9.153, 5.465, 6.996], [5.608, 5.659, 12.539], [9.525, 1.733, 12.2], [6.089, 9.77, 7.207], [8.846, 1.056, 10.883], [5.711, 0.544, 13.119], [8.081, 5.749, 9.314], [10.33, 8.643, 11.138], [0.233, 2.617, 11.64], [5.876, 3.805, 6.587], [0.539, 8.707, 14.967], [10.31, 7.019, 11.033], [5.998, 5.953, 10.985], [1.478, 3.439, 11.082], [10.291, 7.312, 8.309], [7.688, 7.738, 7.784], [4.943, 3.433, 7.897], [2.666, 3.252, 16.931], [8.811, 6.591, 8.117], [9.366, 3.856, 6.844], [3.839, 0.305, 6.542], [3.803, 8.382, 11.188], [5.399, 0.698, 6.939], [2.845, 2.801, 11.65], [9.401, 5.06, 12.581], [6.925, 5.01, 13.271], [2.88, 8.101, 13.711], [0.19, 5.894, 12.124], [8.062, 4.158, 12.475], [5.242, 8.067, 8.997], [7.542, 3.896, 10.959], [10.072, 0.67, 13.267], [3.756, 8.474, 9.568], [8.5, 3.417, 5.454], [6.584, 8.789, 8.374], [4.859, 1.921, 13.02], [0.766, 6.625, 13.434], [1.533, 9.385, 7.393], [3.312, 3.668, 7.687], [7.314, 9.8, 9.423], [9.461, 8.133, 17.233], [0.505, 9.265, 9.786], [5.182, 1.82, 8.129], [7.394, 10.402, 15.61], [8.448, 2.682, 12.982], [3.756, 3.117, 12.967], [1.046, 8.33, 8.572], [0.831, 9.014, 12.356], [8.314, 9.421, 22.004], [4.816, 0.357, 23.532], [1.618, 10.267, 16.95], [0.21, 0.433, 15.087], [1.548, 9.006, 19.808], [2.694, 7.045, 19.587], [8.084, 9.081, 19.885], [7.352, 8.8, 15.299], [9.653, 1.703, 19.523], [10.061, 5.289, 21.723], [1.31, 4.17, 22.008], [3.064, 0.033, 21.72], [3.062, 5.281, 21.714], [6.585, 0.137, 17.011], [10.064, 0.038, 21.712], [2.478, 0.219, 14.956], [10.046, 5.014, 19.057], [6.564, 6.757, 23.105], [1.312, 0.355, 23.533], [6.672, 0.687, 14.409], [6.863, 6.979, 19.765], [1.309, 2.797, 23.482], [3.392, 8.069, 18.055], [7.615, 1.449, 19.276], [4.809, 2.799, 23.486], [6.693, 3.385, 19.043], [3.062, 2.755, 21.526], [6.556, 7.994, 18.049], [4.817, 6.533, 17.692], [8.311, 5.609, 23.539], [8.809, 6.6, 19.603], [9.336, 6.6, 15.287], [0.761, 6.684, 18.933], [10.068, -0.037, 18.88], [10.062, 8.012, 21.526], [6.563, 8.01, 21.522], [2.84, 3.36, 18.865], [10.064, 6.759, 23.111], [4.813, 5.608, 23.528], [3.294, 5.436, 18.401], [10.064, 2.762, 21.525], [10.227, 3.068, 18.343], [3.064, 6.754, 23.101], [3.063, 8.007, 21.517], [10.064, 1.505, 23.106], [6.565, 0.038, 21.715], [6.564, 1.503, 23.11], [2.921, 10.193, 18.704], [8.382, 3.991, 19.968], [8.314, 0.356, 23.532], [1.313, 9.42, 22.004], [3.063, 1.504, 23.11], [6.658, 10.153, 18.846], [1.337, 4.291, 19.936], [8.312, 8.051, 23.478], [10.014, 8.42, 19.112], [4.812, 8.049, 23.476], [8.315, 2.797, 23.48], [4.812, 4.166, 22.007], [6.564, 5.285, 21.716], [8.313, 4.172, 22.01], [4.778, 3.332, 19.559], [2.307, 1.451, 19.204], [4.828, 10.026, 19.645], [1.315, 8.049, 23.477], [4.814, 9.42, 22.004], [4.802, 6.932, 19.862], [7.651, 7.185, 16.277], [1.315, 5.608, 23.534], [3.779, 0.117, 16.816], [6.558, 2.759, 21.529], [8.828, 4.027, 15.491], [0.942, 4.806, 15.559], [8.92, 0.336, 15.87], [2.665, 0.038, 16.174], [10.004, 5.18, 15.284], [8.336, 4.106, 16.632], [10.131, 7.809, 15.842], [8.736, 5.124, 17.401], [7.444, 3.311, 17.097], [6.338, 5.349, 18.648], [5.921, 6.263, 16.093]]}, "run_times": ["melt and quench of 2 cells with the learned potential PET-MAD, 64 runs (154 atoms): 2,190 to 4,213 s each on 4 vCPUs (AMD EPYC, Intel Xeon).", "r²SCAN relaxation, 121 runs (154 atoms): 111 to 4,008 s each on 16 vCPUs (AMD EPYC, Intel Xeon).", "HSE06 single point, 4 runs (154 atoms): 328 to 388 s each on 16 vCPUs (AMD EPYC)."]}